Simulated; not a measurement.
{"formula": "Rb2SiH2F4", "space_group": "C2/m", "property": "band gap", "method": {"name": "HSE06, without phonons or spin–orbit coupling, but for the values that name the coupling", "program": "dft"}, "notes": ["HSE06's band edges were sought on its k-mesh, at points where the ground state's bands lie at or near their edges, and where its own levels pointed to a narrower gap. So a place that symmetry doesn't fix is usually taken from those bands, and is only rough.", "Coordinates of k are in the reciprocal axes of the conventional cell."], "values": {"band_gap_eV": 7.97, "gap_type": "indirect", "valence_top_at": "zone-boundary point k = (1, 0, −0.5)", "conduction_bottom_at": "near k = (0.96, 0, 0.2)", "least_direct_gap_eV": 8.04, "least_direct_gap_at": "near k = (1.02, 0, −0.22)", "band_gap_with_spin_orbit_eV": 7.97}, "structure": {"cell": {"a": 9.933, "b": 5.711, "c": 4.707, "beta": 92.63}, "sites": [["Rb", "4i", 0.3418, 0, 0.2929], ["Si", "2a", 0, 0, 0], ["H", "4i", 0.1156, 0, 0.7993], ["F", "8j", 0.0828, 0.2187, 0.2024]], "relaxed_in": "r²SCAN", "starting_structure": "a calculated one from the Alexandria database"}, "ground_state": {"method": "r²SCAN", "program": "dft", "energy_above_hull_meV_per_atom": 6, "band_gap_eV": 7.02, "magnetic_order": "none"}, "notes_on_the_results": {"notes": ["Spin–orbit coupling doesn't change the gap in r²SCAN on this structure, and so is taken not to change HSE06's."], "on_the_method": {"known_error": "In our tests on 19 halides to which it gave over 6 eV, HSE06 was 2 eV narrower than the measured gap on average."}}, "run_times": {"this_property": ["HSE06 single point with band energies (9 atoms, 48 k-points, bands at 6 k-points): 10 s on 16 vCPUs (Intel Xeon).", "r²SCAN+SOC single point with band energies (9 atoms, 72 k-points, with a search for the band edges over many further k-points): 13 s on 16 vCPUs (Intel Xeon).", "Together these used 6.1 vCPU-minutes.", "Of these, the runs added for a study of the band edges with spin–orbit coupling (methods run: r²SCAN+SOC) used 3.5 vCPU-minutes.", "A calculation may also rest on runs that weren't added for it."]}}